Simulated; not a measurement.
{"formula": "C10H8N2O8Se2V2", "space_group": "P-1", "property": "band gap", "method": {"name": "HSE06, without phonons or spin–orbit coupling", "program": "dft", "known_error": "In our tests on seven magnetic oxides of Ti or V, HSE06's gap was 0.9 to 2.2 eV wider than the measured one."}, "notes": ["Whether the gap is direct is judged in the zone of the magnetic cell, which is twice as large as the crystal's primitive cell and folds its bands.", "Excitations within a partly filled d shell can absorb light far below this gap.", "The remaining notes are on the crystal's structure and ground state.", "r²SCAN+rVV10 can choose the wrong magnetic order, or give one to a crystal that really has none."], "structure": {"cell": {"a": 7.048, "b": 10.835, "c": 10.909, "alpha": 115.17, "beta": 106.62, "gamma": 93.54}, "sites": [["N", "2i", 0.0134, 0.3064, 0.1138], ["N", "2i", 0.0319, 0.804, 0.5731], ["H", "2i", 0.0429, 0.4045, 0.5774], ["H", "2i", 0.1028, 0.8951, 0.9362], ["H", "2i", 0.1355, 1.0095, 0.7279], ["H", "2i", 0.1559, 0.5074, 0.1788], ["H", "2i", 0.2266, 0.0616, 0.178], ["H", "2i", 0.2843, 0.544, 0.528], ["H", "2i", 0.472, 0.9786, 0.8431], ["H", "2i", 0.4962, 0.4801, 0.2892], ["V", "2i", 0.2594, 0.1738, 0.5334], ["V", "2i", 0.2687, 0.6784, 0.0094], ["C", "2i", 0.035, 0.1839, 0.1137], ["C", "2i", 0.0738, 0.676, 0.5186], ["C", "2i", 0.1754, 0.9084, 0.6876], ["C", "2i", 0.1788, 0.4094, 0.1787], ["C", "2i", 0.2196, 0.16, 0.1753], ["C", "2i", 0.2567, 0.6483, 0.5776], ["C", "2i", 0.3637, 0.8894, 0.7508], ["C", "2i", 0.3693, 0.3933, 0.2418], ["C", "2i", 0.3931, 0.2659, 0.2399], ["C", "2i", 0.4077, 0.7571, 0.6962], ["O", "2i", 0.1631, 0.231, 0.6942], ["O", "2i", 0.1646, 0.7536, 0.1656], ["O", "2i", 0.1953, 0.9968, 0.3651], ["O", "2i", 0.1978, 0.4909, 0.8555], ["O", "2i", 0.3893, 0.2974, 0.5307], ["O", "2i", 0.4098, 0.79, 0.9969], ["O", "2i", 0.4725, 0.1036, 0.6363], ["O", "2i", 0.4723, 0.6144, 0.126], ["Se", "2i", 0.2858, 0.3509, 0.8697], ["Se", "2i", 0.2848, 0.8487, 0.3491]], "relaxed_in": "r²SCAN+rVV10", "starting_structure": "a measured one from the Crystallography Open Database"}, "values": {"band_gap_eV": 3.07, "gap_type": "direct", "least_direct_gap_eV": 3.07, "sizes_of_the_largest_moments_within_atomic_spheres_μB": {"V": 0.69}}, "ground_state": {"method": "r²SCAN+rVV10", "program": "dft", "energy_above_hull_meV_per_atom": 292, "band_gap_eV": 1.35, "magnetic_order": "antiferromagnetic"}, "run_times": {"this_property": ["HSE06 single point (128 atoms, 6 k-points, spin-polarised): 88 s on 32 vCPUs (Intel Xeon)."]}}